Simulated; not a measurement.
{"formula": "Al5C3N", "space_group": "P6_3mc", "property": "point defect", "of": {"defect": "Mg on Al's site", "site": ["Al", "2b", "1/3", "2/3", 0.8946]}, "method": {"name": "r²SCAN supercell at one k-point, searched from several starting structures in PBEsol, corrected for its size, and set against HSE06's band edges", "program": "VASP 6.6.1, with our DFT code for the band edges and the permittivity, and pydefect 0.10.1 for the correction", "known_error": "Twenty-four acceptors' levels were 0.26 eV from measured ones on average, and mostly too deep; formation energies were 0.5 eV off for Schottky and Frenkel pairs, nearly all in halides, and a like calculation of neutral oxygen vacancies was 0.8 eV off."}, "notes": ["Only the nearest neighbours are listed, so longer bonds may be left out.", "The remaining notes are on the crystal's structure and ground state.", "A real form can lie above another if it is made at high pressure or temperature. DFT can also misrank two forms, as r²SCAN puts rutile above anatase, and hcp Co above bcc.", "The gap in r²SCAN is typically 20 to 30% too narrow, by our tests."], "caution": "Some of these results are doubtful; see the notes after them.", "values": {"stable_charges": null, "transition_levels": null, "formation_energy_with_fermi_level_at_valence_band_top_eV": null, "formation_energy_with_fermi_level_in_mid_gap_eV": null}, "structure": {"cell": {"a": 3.289, "c": 21.682}, "sites": [["Al", "2a", 0, 0, 0], ["Al", "2a", 0, 0, 0.1883], ["Al", "2b", "1/3", "2/3", 0.0846], ["Al", "2b", "1/3", "2/3", 0.3028], ["Al", "2b", "1/3", "2/3", 0.8946], ["C", "2a", 0, 0, 0.0985], ["C", "2a", 0, 0, 0.3455], ["C", "2b", "1/3", "2/3", 0.9817], ["N", "2b", "1/3", "2/3", 0.218]], "relaxed_in": "r²SCAN", "starting_structure": "a measured one from the Crystallography Open Database"}, "ground_state": {"method": "r²SCAN", "program": "our DFT code", "energy_above_hull_meV_per_atom": 55, "magnetic_order": "none"}, "notes_on_the_results": {"notes": ["Charges from +1 to −1 were calculated, in a supercell of 126 atoms whose images lie 8.7 Å apart. There, at one mean-value k-point, away from Γ, VASP relaxed nine defect structures with PBEsol, and then, with r²SCAN, the best at each charge that the defect held. A relaxation stops, often at its first step in the second functional, once it is predicted to gain under 4 meV more in the first or 8 meV in the second, and that gain is counted. One that runs out of steps may have up to 50 meV left. The size correction (after Kumagai and Oba) uses a static permittivity of 13.8 to 14.4 by axis. Of three sites it is on the one that is lowest at a charge of −1, by 0.40 and 2.26 eV in PBEsol. Its other charges were started only there, and on another site its levels may differ. Of the five sites that Al has, only three were calculated.", "The band edges are HSE06's, by our DFT code, 1.6 eV apart. Aligned by the mean electrostatic potential, HSE06's valence-band top lies 0.52 eV below r²SCAN's, and its conduction-band bottom 0.04 eV below r²SCAN's, whose gap is 1.14 eV with the supercell's settings. Unless it is said below, a deep level stays put while those edges move, so its depth changes by that edge's shift.", "The defect's levels aren't settled, since at a charge of +1 a run didn't finish or didn't settle.", "The study goes on without counting those runs of the defect, so none of the numbers below is settled. That leaves no calculated state at a charge of +1, though one there may be stable. It may lie far lower, so any formation energy below may be far too high, and any charge beyond those that were calculated is a guess. As the Fermi level rises through the gap, the defect's charge goes from 0 to −1. (0/−1) lies 0.04 eV above the valence-band top and 1.59 eV below the conduction-band bottom. At a charge of 0 the hole has a wide orbital made of the band's own states, so that hole's energy is counted from the valence-band top, and moves with it from r²SCAN to HSE06.", "At a charge of −1, it has 4 C at 2.00 to 2.30 Å, where Al had 4 C at 1.89 to 2.18 Å. At a charge of 0, with one unpaired electron, it has 4 C at 2.01 to 2.29 Å, where Al had 4 C at 1.89 to 2.18 Å.", "Formation energy, not settled: 0.15 eV with the Fermi level in mid-gap (0.93 eV at the valence-band top and −0.66 eV at the conduction-band bottom), under the conditions of growth that favour the defect most, with chemical potentials, counted from the elements at 0 K, of −0.18 eV for Mg and −0.39 eV for Al, in equilibrium with elemental C, solid AlN from the Materials Project and solid MgAl₂C₂ from the Materials Project. Where the energy is below zero, the defect would form until it had moved the Fermi level. These energies put the crystal 55 meV per atom above its competing phases of other formulas, so it is taken as level with them, which narrows the chemical potentials' range or fixes them.", "The remaining notes are on the crystal's structure and ground state.", "Another structure of this formula, one from the Materials Project in space group P6_3/mmc, lies 9 meV per atom below the crystal."]}, "run_times": {"this_property": ["Our DFT code, r²SCAN single point (18 atoms, 98 k-points): 10 s on 4 vCPUs (AMD EPYC).", "Our DFT code, HSE06 single point (18 atoms, 128 k-points): 36 s on 16 vCPUs (AMD EPYC).", "Our DFT code, r²SCAN single point with band energies (18 atoms, 162 k-points, bands at 4 k-points): 32 s on 4 vCPUs (Intel Xeon).", "Our DFT code, r²SCAN DFPT Γ-point phonons, permittivity and Born charges with their ground state (18 atoms, 128 k-points, further k-points of its own for the field's response): 39 s on 16 vCPUs (AMD EPYC).", "pydefect, finite-size charge corrections, 9 runs: 2 to 3 s each on 4 vCPUs, summing to 24 s.", "Its runs, timed or not, include those on the perfect crystal, and any on an element, but not those behind its hull of competing phases."]}}